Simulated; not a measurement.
{"formula": "C17H16ClNO", "space_group": "P2_1", "property": "spin–orbit splittings at the band edges", "method": {"name": "r²SCAN with spin–orbit coupling", "program": "dft", "known_error": "In our tests on 11 semiconductors with no atom heavier than tellurium, r²SCAN's split-off energies were typically 5% under the measured ones (in Carrier and Wei, arXiv:cond-mat/0403409), while its gaps are usually too narrow, and its spin splittings have had only one test against measurement (Sakano et al., arXiv:1205.3005)."}, "notes": ["The bands, and so the gap, were made self-consistent with spin–orbit coupling, with no atom moved.", "Coordinates of k are in the reciprocal axes of the conventional cell.", "The remaining notes are on the crystal's structure and ground state.", "In a crystal of molecules, the gap in r²SCAN+rVV10 was typically 35 to 45% narrower than by G₀W₀ in our tests."], "structure": {"cell": {"a": 5.086, "b": 8.849, "c": 15.415, "beta": 94.91}, "sites": [["C", "2a", 0.0295, 0, 0.4161], ["C", "2a", 0.04, 0.3808, 0.6397], ["C", "2a", 0.0777, 0.951, 0.8576], ["C", "2a", 0.0881, 0.5535, 0.1141], ["C", "2a", 0.0922, 0.8201, 0.7148], ["C", "2a", 0.1112, 0.4561, 0.9614], ["C", "2a", 0.1112, 0.5261, 0.5118], ["C", "2a", 0.1958, 0.9527, 0.772], ["C", "2a", 0.2039, 0.5499, 0.0308], ["C", "2a", 0.2318, 0.4544, 0.8841], ["C", "2a", 0.2558, 0.2896, 0.625], ["C", "2a", 0.3238, 0.434, 0.4961], ["C", "2a", 0.3404, 0.1603, 0.6827], ["C", "2a", 0.3979, 0.3175, 0.5532], ["C", "2a", 0.4182, 0.6448, 0.0186], ["C", "2a", 0.4467, 0.5487, 0.875], ["C", "2a", 0.4597, 0.1453, 0.0585], ["H", "2a", 0.0428, 0.6191, 0.294], ["H", "2a", 0.0585, 0.8839, 0.0326], ["H", "2a", 0.074, 0.8594, 0.3053], ["H", "2a", 0.0545, 0.6184, 0.468], ["H", "2a", 0.1179, 0.3361, 0.3042], ["H", "2a", 0.1345, 0.8528, 0.8974], ["H", "2a", 0.1174, 0.7133, 0.7497], ["H", "2a", 0.1508, 0.6476, 0.1563], ["H", "2a", 0.195, 0.072, 0.4041], ["H", "2a", 0.1607, 0.3807, 0.8312], ["H", "2a", 0.198, 0.8136, 0.6561], ["H", "2a", 0.294, 0.2191, 0.0669], ["H", "2a", 0.4104, 0.9418, 0.7843], ["H", "2a", 0.4312, 0.4546, 0.4395], ["H", "2a", 0.4353, 0.7461, 0.4574], ["H", "2a", 0.4928, 0.7188, 0.0712], ["O", "2a", 0.4273, 0.6165, 0.3101], ["N", "2a", 0.149, 0.0937, 0.7247], ["Cl", "2a", 0.3993, 0.0447, 0.2212]], "relaxed_in": "r²SCAN+rVV10", "starting_structure": "a measured one from the Crystallography Open Database"}, "values": {"r²SCAN_gap_without_the_coupling_eV": 3.24, "r²SCAN_gap_with_the_coupling_eV": 3.24, "valence_top_at": "near k = (0.5, 0, −0.08)", "conduction_bottom_at": "Γ", "valence_spin_splitting_meV": 0, "valence_spin_splitting_coefficient_α_eV_Å": "under 0.05", "conduction_spin_splitting_meV": 0, "conduction_spin_splitting_coefficient_α_eV_Å": "under 0.05"}, "ground_state": {"method": "r²SCAN+rVV10", "program": "dft", "energy_above_hull_meV_per_atom": 199, "magnetic_order": "none"}, "notes_on_the_results": {"notes": ["Without the coupling, neither edge is a threefold level that lies clear of the other bands, so no split-off energy is given.", "Spins at the valence edge: the band's two branches lie within 1 meV of each other. Near the zone-boundary point k = (0.5, 0, 0) they have no splitting that is linear in k, or one with a coefficient under 0.05 eV Å.", "Spins at the conduction edge: the band's two branches lie within 1 meV of each other. Near Γ they have no splitting that is linear in k, or one with a coefficient under 0.05 eV Å."]}, "run_times": {"this_property": ["r²SCAN single point, 2 runs (72 atoms): 17 s (16 k-points) and 53 s (60 k-points) on 16 vCPUs.", "r²SCAN single point with band energies, 2 runs (72 atoms, 16 k-points): 22 s (bands at 10 k-points) and 26 s (bands at 45 k-points) on 16 vCPUs (AMD EPYC).", "r²SCAN+SOC single point with band energies (72 atoms, 16 k-points, with a search for the band edges over many further k-points): 2.6 min on 16 vCPUs (AMD EPYC).", "Together these used 73 vCPU-minutes."]}}